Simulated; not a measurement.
{"formula": "Na2Li2SrBi2", "space_group": "R-3m", "property": "effective masses", "method": {"name": "r²SCAN+rVV10 without spin–orbit coupling or phonons, as the bare bands' conductivity masses, averaged over each edge's carriers at 300 K", "program": "The DFT code and BoltzTraP2 26.3.1", "known_error": "In our tests on two lead chalcogenides, of whose gaps spin–orbit coupling takes much, masses without it were about four times the measured ones or more."}, "notes": ["A carrier's mass is the harmonic mean over directions.", "The distance to the next band is the least at one k-point, among the states within 0.1 eV of the edge.", "Spin–orbit coupling splits a degenerate valence top, and can make the holes' density-of-states mass lighter.", "The remaining notes are on the crystal's structure and ground state.", "The ground state's two gaps alone don't show whether spin–orbit coupling has inverted the bands.", "Without spin–orbit coupling, the gap in r²SCAN+rVV10 of a compound of Pb, Bi or Po can be far wider than the real one, as it is in PbTe and Bi₂Te₃.", "With spin–orbit coupling a gap in r²SCAN+rVV10 is usually too narrow, unless the bands are inverted, so it needn't be nearer the real one than the gap without."], "caution": "Some of these results are doubtful; see the notes after them.", "structure": {"cell": {"a": 4.953, "c": 27.357}, "sites": [["Na", "6c", 0, 0, 0.1357], ["Li", "6c", 0, 0, 0.4124], ["Sr", "3a", 0, 0, 0], ["Bi", "6c", 0, 0, 0.2566]], "relaxed_in": "r²SCAN+rVV10", "starting_structure": "a calculated one from the Alexandria database"}, "values": {"electron_mass_mₑ": 0.1, "electron_masses_by_direction_mₑ": {"in the ab plane": 0.12, "along c": 0.08}, "electron_density_of_states_mass_mₑ": 0.098, "effective_density_of_conduction_states_at_300_K_per_cm3": 7.7e+17, "conduction_bottom_at": "Γ", "distance_to_the_next_conduction_band_eV": 1.66, "hole_mass_mₑ": 0.45, "hole_masses_by_direction_mₑ": {"in the ab plane": 0.3, "along c": 9.4}, "hole_density_of_states_mass_mₑ": 1.4, "effective_density_of_valence_states_at_300_K_per_cm3": 4.3e+19, "valence_top_at": "Γ", "distance_to_the_next_valence_band_eV": 0.0}, "ground_state": {"method": "r²SCAN+rVV10", "program": "dft", "energy_above_hull_meV_per_atom": 9, "magnetic_order": "none"}, "notes_on_the_results": {"notes": ["Spin–orbit coupling, which is left out, takes much of HSE06's gap, so the real masses may be far from these, and even several times lighter.", "Two bands meet at the valence top, to within 5 meV.", "Spin–orbit coupling may invert these bands, which would make these masses false."]}, "run_times": {"this_property": ["r²SCAN+rVV10 single point with band energies, 2 runs (7 atoms, 196 k-points): 4 s (bands at 1 k-point) and 5 s (bands at 42 k-points) on 4 vCPUs (AMD EPYC).", "r²SCAN+rVV10 single point with band energies, 5 runs (7 atoms, 196 k-points): from 4 s (bands at 170 k-points) to 10 s (bands at 320 k-points) on 16 vCPUs, summing to 32 s.", "BoltzTraP2, band interpolation and Boltzmann transport (7 atoms, 4 bands, 678 irreducible k-points): 23 s on 4 vCPUs (Intel Xeon).", "Together these used 11 vCPU-minutes."]}}